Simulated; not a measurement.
{"formula": "NaFeW2O8", "space_group": "P2/c", "property": "band gap", "method": {"name": "HSE06, without phonons or spin–orbit coupling, but for the values that name the coupling", "program": "dft", "known_error": "In our tests on 44 magnetic insulators of 3d metals, HSE06 missed the measured gap, mostly an edge of absorption, by 0.7 eV on average, and was usually too wide."}, "notes": ["Whether the gap is direct is judged in the zone of the magnetic cell, which is twice as large as the crystal's primitive cell and folds its bands.", "Excitations within a partly filled d shell can absorb light far below this gap.", "That is with the moments along c, and is only an estimate, since a magnet's band edges may be other states in the two methods.", "The remaining notes are on the crystal's structure and ground state.", "r²SCAN+U can choose the wrong magnetic order, or give one to a crystal that really has none."], "structure": {"cell": {"a": 9.878, "b": 5.762, "c": 4.961, "beta": 90.47}, "sites": [["Na", "2e", 0, 0.1913, 0.25], ["Fe", "2f", 0.5, 0.1686, 0.25], ["W", "4g", 0.262, 0.3165, 0.7415], ["O", "4g", 0.145, 0.1206, 0.6184], ["O", "4g", 0.17, 0.4113, 0.0496], ["O", "4g", 0.3744, 0.3763, 0.4274], ["O", "4g", 0.3902, 0.1247, 0.908]], "relaxed_in": "r²SCAN+U (U = 2.5 eV on Fe and 3 eV on W)", "starting_structure": "a calculated one from the Materials Project"}, "values": {"band_gap_eV": 3.7, "gap_type": "indirect", "least_direct_gap_eV": 3.76, "band_gap_with_spin_orbit_eV": 3.69, "sizes_of_the_largest_moments_within_atomic_spheres_μB": {"Fe": 4.0, "O": 0.12}}, "measured": ["Measured: band gap 2.3 eV (powder, optical).", "Measured: ordered moment 4.5 μB (single crystal, for Fe, 1.6 K, single-crystal neutron diffraction)."], "ground_state": {"method": "r²SCAN+U", "program": "dft", "energy_above_hull_meV_per_atom": 0, "band_gap_eV": 2.73, "band_gap_with_spin_orbit_eV": 2.72, "magnetic_order": "antiferromagnetic"}, "notes_on_the_results": {"notes": ["The gap with spin–orbit coupling is HSE06's, less the 0.01 eV that the coupling takes from the gap in r²SCAN+U on this structure."]}, "run_times": {"this_property": ["HSE06 single point with band energies (48 atoms, 18 k-points, bands at 6 k-points, spin-polarised): 1.8 min on 32 vCPUs (AMD EPYC)."]}}